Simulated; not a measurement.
{"film": "amorphous InGaZnO₄ (cooled at 3 K/ps)", "defect": "one added H", "series": "Added H atoms in amorphous InGaZnO₄ (cooled at 3 K/ps), from site to site", "method": "Plane-wave PAW DFT in our DFT code, at the one k-point (¼, ¼, ¼) and at the film's own fixed lattice. r²SCAN found the structures, with the middle of a smooth cutoff at 330 eV in the searches and then at 540 eV. HSE06, DD-PBE0 and HISS are single points at those structures, at 510 eV. DD-PBE0 has 1/ε∞ = 0.275 of exact exchange, by the film's calculated ε∞, and HISS is a double range-separated hybrid. An even number of electrons was relaxed without spin, and then tested for a lower magnetic state in r²SCAN, but in the hybrids only at saddles with a narrow gap. \"HSE06, relaxed\" is no single point, but has each structure converged again in HSE06. At each charge DFT relaxed starting structures about the site, and for a full shell that stayed there a learned potential proposed more. The lowest form at the site was taken, which needn't be the lowest in the cell. Where hops were searched, it then settled, step by step, into any lower minimum that it reaches with its electrons kept, either over less than 0.2 eV or, if that minimum is no hop away, by a way no higher than its lowest hop. Values are for the settled form unless they say otherwise. H was searched throughout one sphere, of radius 3.5 Å about an O, so its forms lie at different places. At +1 it's a hydroxyl. At −1 it was searched as H⁻ on metal, and separately as a hydroxyl beside two electrons that metals trap within 4.2 Å of the H, and a level takes the lower of those in each method unless it says otherwise. That second search mostly began by drawing two metals together as the O between them made way. It had no learned potential, hops or settling, so how fast its form arises is unknown, and charge 0 wasn't started from it. A hop moves an O or H by over 1.5 Å to another site, or changes what an H is bonded to. It keeps any trapped electrons at every minimum and saddle on its way, and in r²SCAN has a barrier back of at least 0.15 eV. Its barrier is r²SCAN's highest saddle over the start, with no zero-point energy or correction for images. Where it has several, those within 0.1 eV of that one were tested too, and some lower ones, as where its prefactor is large. Its rate adds the waiting time over any of them that lengthens the wait by a quarter or more in some method. An untested one may still be the slowest. A rate is along that one way, and counts no time in any minimum but the start. A hop's end may fall further. A single hop may be undone, so these aren't the activation energies of diffusion. Climbing-image nudged elastic bands (NEBs) ran towards the likeliest neighbouring minima. A saddle was sought at each hump, and any that converged was relaxed down both sides, until saddles, or NEBs with no hump, joined the two ends, or a few rounds had run. The lowest hops found are given, with each sort of end in turn. Rates are from harmonic transition-state theory with quantum modes and no thermal expansion, times Skodje and Truhlar's tunnelling factor for a parabolic barrier. A prefactor is one saddle's rate divided by exp(−barrier/kT), so it includes the zero-point energy, which the barrier leaves out. Every method's rate has r²SCAN's prefactor, in which any other mode within 15 cm⁻¹ of zero counts as 15. The modes are the whole cell's, at the lower cutoff. Structures and charges are r²SCAN's. In, Ga and Zn count as bonded to O within 2.65, 2.35 and 2.5 Å, and to H within 2.45, 2.2 and 2.25. A bond to O is broken or made if it passes that by 0.15 Å on both sides. Coordinates are in Å from the O, the vacant site, the H or the middle of two H.", "film's_making": "The film is modelled by 8 cubic, periodic and stoichiometric cells of 168 atoms, with no surface and no hydrogen of their own. A learned potential cooled each from a melt, at 3 K/ps from 1,900 to 700 K, at no pressure. r²SCAN relaxed the cells to zero pressure, though a cube keeps a shear stress of about 1 GPa, and aged them: it put a vacancy (neutral, and +2) or a proton at each O, or a hydride beside each metal atom, relaxed, undid that and relaxed again, and kept any form that was over 0.04 eV lower with no O–O or metal–metal bond. A wider search can still find lower ones. A sputtered or ALD film isn't made so, and its structure may differ.", "known_errors": "At 34 sites r²SCAN's search was repeated with twice the effort and another seed. Of their 50 lowest barriers, 37 stayed within 0.05 eV. The rest moved by a median of 24%, and three several-fold, mostly as the defect began in another form. At the full cutoff and with opposite finite differences, 12 hops' r²SCAN prefactors moved by 0.08 of a decade (root mean square; 20%), but the harmonic approximation itself wasn't tested. Converged again in cells eight times as large, in r²SCAN at the lower cutoff, 61 barriers moved by 0.10 eV (root mean square; 12% of their mean), and most where the defect rearranges the film widely. Nine more had saddles whose filled level lay over r²SCAN's conduction edge or within 0.3 eV of it, and at least four of those ionised. Even with their electrons kept at the defect, the nine fell by 25% on average (17% in HSE06 at those structures), and two by over 75%. At the same structures, 31 r²SCAN barriers differed in VASP by 0.05 eV (root mean square; 6%). Against the RPA at the same structures, 36 barriers of defects with H were on average 12% lower in r²SCAN, and 7 to 8% in HSE06 and DD-PBE0, while HISS's scattered by 12%. For 24 of bare vacancies, the root mean square difference was 5% in HSE06 and DD-PBE0, 10% in r²SCAN and 14% in HISS. ", "lab_check": "We found no measurement of single hops in a film, or of H⁻'s, so only H⁺'s long-range diffusion was tested. For H⁺ in crystalline In₂O₃, HSE06's diffusivity at 450 °C was 6 times the measured one, within our bar of 30 times, but its activation energy was 44% (0.21 eV) too high, which misses our bar of 25%. In amorphous InGaZnO₄, HSE06's diffusivity (a geometric mean of eight cells) was off from four measured ones by a factor of 12 (from the logarithms' root mean square), within the bar of 30, being about 12 times too low at 100 °C and 19 times too high at 400. Its activation energy was 54% (0.44 eV) over the slope through those four, which misses the bar of 25%, and the other methods' were 46 to 68% over. The search was widened after the first comparison, in which HSE06 had a factor of 14 and 61%. The four are from one study, by way of a later paper's figure, of films rich in H whose ratio we took to be 1:1:1, and don't lie on one line: deuterium's slope up to 200 °C is 0.89 eV, and H's from 300 °C is 1.29. In crystalline ZnO, where we set no bar as measured slopes disagree, HSE06's diffusivity at 300 °C was about 85 times two measured ones, which traps may lower. Models of films' anneals and transistors' drift that were built on like calculations have missed their tests against measurements.", "cell": {"atoms": "In24 Ga24 Zn24 O96", "side_Å": 12.8, "film's_density_g/cm³": 5.88}, "site": "cell 8, site 120, an O that was chosen at random, apart from its cell's others", "charges": [{"charge": "+1", "start": {"hydrogen_is": "a hydroxyl", "hydrogen": [{"nearest_O_Å": 0.968, "next_O_Å": 2.64, "between_those_O_Å": 3.32, "nearest_O's_metals": "Ga at 2.03 Å (5 O), In at 2.26 Å (6 O), Zn at 2.38 Å (5 O)", "Bader_charge_e": 0.57}]}, "search": "18 relaxations at neighbouring places, 48 NEBs and 55 saddles", "hops": [{"hop": "the proton moves to another O", "saddles_on_the_way": 3, "H_moves_Å": [3.27], "film's_change": {"furthest_move": "Zn by 0.99 Å", "move_over_0.5_Å": "1 Zn and 1 O", "bonds_broken": "1 In–O and 1 Zn–O", "bonds_made": "1 Zn–O"}, "saddle": {"its_unstable_mode_moves_most": "H", "hydrogen": [{"nearest_O_Å": 1.162, "next_O_Å": 1.3, "between_those_O_Å": 2.46, "nearest_O's_metals": "Ga at 1.81 Å (4 O), Zn at 2.04 Å (4 O), In at 2.27 Å (6 O)", "Bader_charge_e": 0.6}], "atoms_within_3.5_Å_of_the_moving_H_xyz": "H 0.00 0.00 0.00; O -1.02 -0.04 0.56; O 1.13 -0.04 -0.64; Ga -1.35 -1.76 0.11; Zn 1.79 1.11 0.79; Zn -1.59 1.82 -0.06; O 1.29 -0.08 2.24; O -0.18 2.23 1.30; Zn 1.83 -1.89 -0.01; O -1.26 1.41 -1.89; O 0.12 -2.76 0.33; In 0.81 0.93 -2.52; In -0.67 0.63 2.71; O -2.15 -1.89 -1.54", "imaginary_wavenumber_cm⁻¹": 573}, "end": {"hydrogen_is": "a hydroxyl", "hydrogen": [{"nearest_O_Å": 0.969, "next_O_Å": 2.35, "between_those_O_Å": 3.27, "nearest_O's_metals": "Zn at 2.03 Å (4 O), Zn at 2.23 Å (4 O), In at 2.25 Å (6 O)", "Bader_charge_e": 0.54}]}, "end_over_the_start_eV": {"r²SCAN": 0.46, "HSE06": 0.42, "DD-PBE0": 0.41, "HISS": 0.39, "HSE06, relaxed": 0.41}, "barrier_eV": {"r²SCAN": 0.8, "HSE06": 0.77, "DD-PBE0": 0.77, "HISS": 0.77, "HSE06, relaxed": 0.75}, "barrier's_range_across_methods": {"eV": 0.05, "percent_of_their_mean": 6}, "zero-point_change_eV": -0.06, "rates": {"100 °C": {"prefactor_THz": 26.0, "log10_of_the_rate_per_second": {"r²SCAN": 2.6, "HSE06": 3.1, "DD-PBE0": 3.0, "HISS": 3.0, "HSE06, relaxed": 3.2}, "range_in_decades": 0.6, "H's_rate_over_D's": 3.0}, "250 °C": {"prefactor_THz": 12.0, "log10_of_the_rate_per_second": {"r²SCAN": 5.4, "HSE06": 5.7, "DD-PBE0": 5.6, "HISS": 5.7, "HSE06, relaxed": 5.8}, "range_in_decades": 0.5, "H's_rate_over_D's": 2.3}, "400 °C": {"prefactor_THz": 8.1, "log10_of_the_rate_per_second": {"r²SCAN": 6.9, "HSE06": 7.2, "DD-PBE0": 7.1, "HISS": 7.1, "HSE06, relaxed": 7.3}, "range_in_decades": 0.4, "H's_rate_over_D's": 2.0}}}, {"hop": "the proton moves to another O", "saddles_on_the_way": 3, "at_the_highest": "H turns on its O", "H_moves_Å": [4.83], "film's_change": {"furthest_move": "Zn by 0.96 Å", "move_over_0.5_Å": "1 Zn", "bonds_broken": "1 In–O and 2 Zn–O", "bonds_made": "1 Zn–O"}, "saddle": {"its_unstable_mode_moves_most": "H", "hydrogen": [{"nearest_O_Å": 0.965, "next_O_Å": 2.14, "between_those_O_Å": 2.88, "nearest_O's_metals": "Ga at 1.84 Å (4 O), In at 2.18 Å (6 O), Zn at 2.36 Å (5 O)", "Bader_charge_e": 0.61}], "atoms_within_3.5_Å_of_the_moving_H_xyz": "H 0.00 0.00 0.00; O 0.33 -0.73 0.55; O -1.09 1.78 0.46; Zn 0.53 2.14 -0.63; O 0.87 0.77 -2.09; Ga 0.73 -2.39 -0.15; O 1.87 1.47 0.88; In 1.31 -0.04 2.37; Zn -1.52 -1.41 1.85; O -0.83 0.17 2.82; O -0.09 -2.50 -1.78; O -0.81 -2.98 0.73; In -0.21 -0.92 -3.04; Ga -2.34 2.03 -0.86; O -2.81 0.45 -1.67", "imaginary_wavenumber_cm⁻¹": 195}, "end": {"hydrogen_is": "a hydroxyl", "hydrogen": [{"nearest_O_Å": 0.971, "next_O_Å": 2.21, "between_those_O_Å": 2.79, "nearest_O's_metals": "Ga at 1.86 Å (4 O), Zn at 2.23 Å (5 O), In at 2.26 Å (6 O)", "Bader_charge_e": 0.58}]}, "end_over_the_start_eV": {"r²SCAN": 0.74, "HSE06": 0.73, "DD-PBE0": 0.73, "HISS": 0.72, "HSE06, relaxed": 0.72}, "barrier_eV": {"r²SCAN": 0.92, "HSE06": 0.93, "DD-PBE0": 0.94, "HISS": 0.99, "HSE06, relaxed": 0.92}, "barrier's_range_across_methods": {"eV": 0.07, "percent_of_their_mean": 8}, "zero-point_change_eV": -0.05, "other_saddles_that_slow_it": [{"over_r²SCAN's_highest_eV": {"r²SCAN": -0.17, "HSE06": -0.22, "DD-PBE0": -0.23, "HISS": -0.31}, "imaginary_wavenumber_cm⁻¹": 579, "zero-point_change_eV": -0.06, "prefactor_THz": {"100 °C": 42.0, "250 °C": 22.0, "400 °C": 15.0}}], "rates": {"100 °C": {"prefactor_THz": 99.0, "log10_of_the_rate_per_second": {"r²SCAN": 1.6, "HSE06": 1.5, "DD-PBE0": 1.3, "HISS": 0.6, "HSE06, relaxed": 1.6}, "range_in_decades": 1.0, "H's_rate_over_D's": 1.3}, "250 °C": {"prefactor_THz": 87.0, "log10_of_the_rate_per_second": {"r²SCAN": 5.1, "HSE06": 5.0, "DD-PBE0": 4.9, "HISS": 4.4, "HSE06, relaxed": 5.1}, "range_in_decades": 0.7, "H's_rate_over_D's": 1.3}, "400 °C": {"prefactor_THz": 83.0, "log10_of_the_rate_per_second": {"r²SCAN": 6.9, "HSE06": 6.9, "DD-PBE0": 6.9, "HISS": 6.5, "HSE06, relaxed": 7.0}, "range_in_decades": 0.5, "H's_rate_over_D's": 1.4}}, "notes": ["Its rates, and H's over D's (in r²SCAN), count the other saddle given too, while the barrier and the prefactor beside them are those of r²SCAN's highest alone. A height over it is from single points at both saddles, as the search left them, with spin tested only at a narrow gap. Relaxed HSE06 takes HSE06's."]}, {"hop": "the proton moves to another O", "saddles_on_the_way": 1, "H_moves_Å": [2.3], "film's_change": {"furthest_move": "Zn by 0.94 Å", "move_over_0.5_Å": "1 Zn", "bonds_broken": "1 In–O and 1 Zn–O", "bonds_made": "1 Zn–O"}, "saddle": {"its_unstable_mode_moves_most": "H", "hydrogen": [{"nearest_O_Å": 1.175, "next_O_Å": 1.32, "between_those_O_Å": 2.42, "nearest_O's_metals": "Ga at 1.99 Å (5 O), Ga at 2.01 Å (5 O), In at 2.16 Å (6 O)", "Bader_charge_e": 0.59}], "atoms_within_3.5_Å_of_the_moving_H_xyz": "H 0.00 0.00 0.00; O -0.65 0.46 0.86; O 0.13 -0.75 -1.08; In -2.02 -0.15 -0.71; Ga -0.61 -1.24 1.91; O 1.04 -1.95 1.27; O 1.83 1.41 1.17; Ga 0.10 -2.58 -0.38; O -1.71 -2.00 0.44; Zn 0.59 0.35 -2.68; Ga 0.26 1.57 2.27; Zn 2.55 -0.55 1.06; O -1.30 1.41 -2.10; In 1.77 2.67 -0.52; O 0.08 -0.05 3.25; O 1.85 1.71 -2.37", "imaginary_wavenumber_cm⁻¹": 1023}, "end": {"hydrogen_is": "a hydroxyl", "hydrogen": [{"nearest_O_Å": 0.999, "next_O_Å": 1.67, "between_those_O_Å": 2.52, "nearest_O's_metals": "Ga at 2.00 Å (5 O), In at 2.14 Å (6 O), Ga at 2.22 Å (5 O)", "Bader_charge_e": 0.61}]}, "end_over_the_start_eV": {"r²SCAN": 0.6, "HSE06": 0.54, "DD-PBE0": 0.53, "HISS": 0.5, "HSE06, relaxed": 0.53}, "barrier_eV": {"r²SCAN": 0.96, "HSE06": 0.96, "DD-PBE0": 0.97, "HISS": 1.04, "HSE06, relaxed": 0.95}, "barrier's_range_across_methods": {"eV": 0.09, "percent_of_their_mean": 9}, "zero-point_change_eV": -0.08, "rates": {"100 °C": {"prefactor_THz": 99.0, "log10_of_the_rate_per_second": {"r²SCAN": 1.0, "HSE06": 1.0, "DD-PBE0": 0.8, "HISS": -0.1, "HSE06, relaxed": 1.2}, "range_in_decades": 1.2, "H's_rate_over_D's": 4.5}, "250 °C": {"prefactor_THz": 31.0, "log10_of_the_rate_per_second": {"r²SCAN": 4.3, "HSE06": 4.2, "DD-PBE0": 4.1, "HISS": 3.5, "HSE06, relaxed": 4.3}, "range_in_decades": 0.9, "H's_rate_over_D's": 2.9}, "400 °C": {"prefactor_THz": 17.0, "log10_of_the_rate_per_second": {"r²SCAN": 6.1, "HSE06": 6.0, "DD-PBE0": 5.9, "HISS": 5.4, "HSE06, relaxed": 6.1}, "range_in_decades": 0.7, "H's_rate_over_D's": 2.3}}}]}, {"charge": "−1", "start": {"hydrogen_is": "H on metal", "hydrogen": [{"nearest_O_Å": 2.425, "its_metals": "In at 1.89 Å (5 O), In at 2.04 Å (5 O)", "Bader_charge_e": -0.44}]}, "search": "22 relaxations at neighbouring places, 13 NEBs and 23 saddles", "ionising": "It can give electrons to the conduction band, as it becomes a hydroxyl. In r²SCAN the lowest such way found has its top 0.84 eV over the start. That is only an upper bound, and has no rate, since the band lies well over its true edge at this k-point. That way is lower than any hop that was found at this charge, so in r²SCAN it would probably ionise first.", "hops": [{"hop": "H moves among the metals", "saddles_on_the_way": 1, "H_moves_Å": [3.35], "film's_change": {"furthest_move": "O by 0.51 Å", "move_over_0.5_Å": "1 O", "bonds_broken": "1 Zn–O"}, "saddle": {"its_unstable_mode_moves_most": "H", "hydrogen": [{"nearest_O_Å": 2.146, "its_metals": "Ga at 1.71 Å (4 O), In at 1.82 Å (4 O), Zn at 2.24 Å (4 O)", "Bader_charge_e": -0.43}], "atoms_within_3.5_Å_of_the_moving_H_xyz": "H 0.00 0.00 0.00; Ga 0.07 -1.29 1.11; In -0.74 -0.29 -1.64; O 0.46 1.98 -0.69; O -0.29 0.25 2.16; Zn -0.16 1.94 1.10; O -0.57 -2.18 -0.56; O 1.22 -0.24 -2.51; In 2.29 1.17 -1.34; O 1.54 -2.28 1.54; O -1.51 -1.94 1.97; O 3.34 0.25 0.22; O -1.16 1.26 -3.03", "imaginary_wavenumber_cm⁻¹": 322}, "end": {"hydrogen_is": "H on metal", "hydrogen": [{"nearest_O_Å": 2.342, "its_metals": "Ga at 1.68 Å (4 O), In at 2.05 Å (5 O)", "Bader_charge_e": -0.49}]}, "end_over_the_start_eV": {"r²SCAN": 0.36, "HSE06": 0.34, "DD-PBE0": 0.34, "HISS": 0.33, "HSE06, relaxed": 0.34}, "barrier_eV": {"r²SCAN": 1.07, "HSE06": 1.01, "DD-PBE0": 1.01, "HISS": 1.0, "HSE06, relaxed": 1.0}, "barrier's_range_across_methods": {"eV": 0.07, "percent_of_their_mean": 6}, "zero-point_change_eV": 0.02, "rates": {"100 °C": {"prefactor_THz": 3.1, "log10_of_the_rate_per_second": {"r²SCAN": -1.9, "HSE06": -1.1, "DD-PBE0": -1.2, "HISS": -1.0, "HSE06, relaxed": -1.1}, "range_in_decades": 0.9, "H's_rate_over_D's": 1.1}, "250 °C": {"prefactor_THz": 4.0, "log10_of_the_rate_per_second": {"r²SCAN": 2.3, "HSE06": 2.9, "DD-PBE0": 2.9, "HISS": 3.0, "HSE06, relaxed": 2.9}, "range_in_decades": 0.6, "H's_rate_over_D's": 1.2}, "400 °C": {"prefactor_THz": 4.6, "log10_of_the_rate_per_second": {"r²SCAN": 4.7, "HSE06": 5.1, "DD-PBE0": 5.1, "HISS": 5.2, "HSE06, relaxed": 5.1}, "range_in_decades": 0.5, "H's_rate_over_D's": 1.2}}}, {"hop": "from H on metal to a hydroxyl", "saddles_on_the_way": 1, "H_moves_Å": [2.16], "film's_change": {"furthest_move": "In by 0.37 Å", "bonds_broken": "1 In–O"}, "saddle": {"its_unstable_mode_moves_most": "H", "hydrogen": [{"nearest_O_Å": 1.456, "its_metals": "In at 1.83 Å (4 O), In at 2.13 Å (5 O)", "Bader_charge_e": -0.07}], "atoms_within_3.5_Å_of_the_moving_H_xyz": "H 0.00 0.00 0.00; O -0.31 -0.35 -1.38; In 1.70 0.67 0.04; In -0.16 -1.44 1.57; O -2.08 -0.57 1.17; O 2.15 -1.26 1.04; In -2.48 -0.50 -0.99; O 1.18 1.94 -1.67; Ga -0.28 1.14 -2.56; O -1.24 2.24 1.21; O -0.07 -2.86 0.01; Zn 0.24 -2.33 -2.00; Ga -2.23 0.99 2.17", "imaginary_wavenumber_cm⁻¹": 1290}, "end": {"hydrogen_is": "a hydroxyl", "hydrogen": [{"nearest_O_Å": 0.979, "next_O_Å": 2.6, "between_those_O_Å": 3.07, "nearest_O's_metals": "Ga at 1.98 Å (5 O), Zn at 2.18 Å (5 O), In at 2.26 Å (6 O)", "Bader_charge_e": 0.46}], "trapped_electrons": {"of_the_highest_filled_level": "In with 4 O has 18% (and gains 0.68 e), In with 5 O has 5% (and gains 0.19 e)", "closest_of_those_metals": "In–In at 3.20 Å, against 3.48 in the perfect film"}}, "end_over_the_start_eV": {"r²SCAN": 0.74, "HSE06": 0.75, "DD-PBE0": 0.82, "HISS": 1.02, "HSE06, relaxed": 0.72}, "barrier_eV": {"r²SCAN": 1.53, "HSE06": 1.61, "DD-PBE0": 1.66, "HISS": 1.86, "HSE06, relaxed": 1.61}, "barrier's_range_across_methods": {"eV": 0.32, "percent_of_their_mean": 19}, "zero-point_change_eV": -0.07, "rates": {"100 °C": {"prefactor_THz": 630.0, "log10_of_the_rate_per_second": {"HSE06": -7.0, "DD-PBE0": -7.7, "HISS": -10.3, "HSE06, relaxed": -6.9}, "range_in_decades": 3.3, "H's_rate_over_D's": 3.5}, "250 °C": {"prefactor_THz": 230.0, "log10_of_the_rate_per_second": {"HSE06": -1.2, "DD-PBE0": -1.7, "HISS": -3.5, "HSE06, relaxed": -1.1}, "range_in_decades": 2.4, "H's_rate_over_D's": 2.0}, "400 °C": {"prefactor_THz": 160.0, "log10_of_the_rate_per_second": {"HSE06": 2.1, "DD-PBE0": 1.8, "HISS": 0.3, "HSE06, relaxed": 2.2}, "range_in_decades": 1.8, "H's_rate_over_D's": 1.7}}, "notes": ["At the saddle, in r²SCAN, the highest filled level lies over the conduction edge or within 0.3 eV of it, so in a larger cell the band may take its electrons.", "At the end, in r²SCAN and HSE06, the highest filled level lies over the conduction edge or within 0.3 eV of it, so in a larger cell the band may take its electrons."]}]}], "note_on_the_runs": "A run of rough relaxations has up to four, with the time of all and the steps of the longest.", "run_times": ["rough r²SCAN relaxations of a search, in our DFT code, 12 runs (169 atoms): 58 to 572 s each on 8 vCPUs (AMD EPYC).", "rough r²SCAN bands, with their saddles and descents, in our DFT code, 61 runs (169 atoms): 119 to 2,429 s each on 8 vCPUs (AMD EPYC, Intel Xeon).", "r²SCAN saddle search and single point, in our DFT code, 6 runs (169 atoms): 233 to 360 s each on 8 vCPUs (AMD EPYC).", "single points in HSE06, DD-PBE0, HISS, with the search for lower states, in our DFT code, 9 runs (169 atoms): 38 to 50 s each on one H200.", "HSE06 saddle search and single point, in our DFT code, 5 runs (169 atoms): 29 to 37 s each on one H200.", "r²SCAN relaxation and single point, in our DFT code, 5 runs (169 atoms): 220 to 348 s each on 8 vCPUs (AMD EPYC, Intel Xeon).", "HSE06 relaxation and single point, in our DFT code, 5 runs (169 atoms): 20 to 28 s each on one H200.", "the whole cell's rough r²SCAN force constants, by finite differences, in our DFT code, 7 runs (169 atoms): 165 to 186 s each on one H200.", "single points in HSE06, DD-PBE0, HISS, with the search for lower states, in our DFT code (169 atoms): 108 s on one H100.", "the whole cell's rough r²SCAN force constants, by finite differences, in our DFT code (169 atoms): 219 s on one H100.", "single points in r²SCAN, HSE06, DD-PBE0, HISS, with the search for lower states, in our DFT code, 3 runs (169 atoms): 42 to 63 s each on one H100."]}